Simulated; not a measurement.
{"formula": "Li3AlF6", "space_group": "C2/c", "property": "Bader charges", "method": {"name": "r²SCAN, with Bader's analysis of the density", "program": "our DFT code", "known_error": "In our tests on over 100 crystals, our DFT code's and VASP's mean charges of an element differed by 0.01 e in the median, and by about 0.3 e at most, in perchlorates, where our DFT code's match a calculation with all the electrons."}, "notes": ["A Bader charge is not an oxidation state: in a salt it's usually smaller, and in an alloy it also counts how the atoms share the space.", "Our own script averages the atoms' charges, and gives any maximum of the density on a bond between two like atoms of a non-metal or metalloid to those atoms.", "The remaining notes are on the crystal's structure and ground state.", "The gap of a halide in r²SCAN is typically 25 to 35% too narrow, by our tests."], "values": {"mean_charges_e": {"Li": 0.92, "Al": 2.64, "F": -0.9}, "mean_basin_volumes_Å3": {"Li": 3.0, "Al": 3.0, "F": 14.0}}, "structure": {"cell": {"a": 14.094, "b": 8.365, "c": 9.79, "beta": 94.86}, "sites": [["Li", "4e", 0, 0.1885, 0.25], ["Li", "8f", 0.0225, 0.3493, 0.5394], ["Li", "8f", 0.1407, 0.147, 0.7684], ["Li", "8f", 0.168, 0.2911, 0.0529], ["Li", "8f", 0.2022, 0.1409, 0.4322], ["Al", "4a", 0, 0, 0], ["Al", "8f", 0.1627, 0.4975, 0.2966], ["F", "8f", 0.07, 0.0035, 0.1608], ["F", "8f", 0.0717, 0.1592, 0.437], ["F", "8f", 0.0759, 0.1561, 0.9385], ["F", "8f", 0.0809, 0.4928, 0.9295], ["F", "8f", 0.0955, 0.3436, 0.2024], ["F", "8f", 0.1016, 0.3474, 0.6974], ["F", "8f", 0.2303, 0.3444, 0.8868], ["F", "8f", 0.2352, 0.3494, 0.3922], ["F", "8f", 0.2495, 0.4812, 0.1674]], "relaxed_in": "r²SCAN", "starting_structure": "a calculated one from the Materials Project"}, "ground_state": {"method": "r²SCAN", "program": "our DFT code", "energy_above_hull_meV_per_atom": 0, "magnetic_order": "none"}, "run_times": {"this_property": ["Our DFT code, r²SCAN single point with Bader charges (60 atoms, 72 k-points): 24 s on 16 vCPUs (AMD EPYC)."]}}